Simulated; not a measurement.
{"step": "CH3CH* → CH3* + CH*", "face": "hexagonal MoSi₂(10-11)", "about": "Part of a network of reactions for the thermal atomic layer deposition of MoSi2 on itself. The slab was cut from the crystal at rev-vdW-DF2's lattice (a = 4.612, c = 6.600 Å), and is 6.8 Å thick, with its lowest 45% of atoms held and Si outermost. In rev-vdW-DF2 it had the lowest surface energy, by only 0.7%, of 24 endings of 6 low-index faces that aren't polar, each in its smallest cell, at chemical potentials midway between those of the film's equilibria with its two neighbouring solids. In rev-vdW-DF2's tests of this slab with Cl, CO and an adatom, a finer k-mesh than the energies' moved an energy of adsorption by up to 0.02 eV (1.5%), a wider cell (where the site was the same) by 0.02 eV (1.3%), and more held layers by 0.03 eV (2.0%), where the percentages are of those energies' mean size. The solid MoSi2 of a cycle's reactions is the usual form, against which this one's static energy is +0.028 eV an atom in rev-vdW-DF2. The film is taken to be this form of the crystal, though it may grow in another, or be amorphous.", "method": "Plane-wave PAW DFT in our DFT code. rev-vdW-DF2 made the structures and vibrations, from starts that learned potentials proposed, and r²SCAN+rVV10, optB88-vdW and RPBE are single points on those structures. optB88-vdW is close kin to rev-vdW-DF2, so their agreement shows little, and RPBE has no dispersion, so it binds large fragments too weakly. A star marks what is adsorbed. Each fragment is alone in its cell on a clean face, where a film that grows is crowded and rough. Energies are electronic, with no zero-point energy unless they say so. The slab is Mo18Si42, with its lowest 27 atoms held, in a cell of 1.07 nm² by 22.5 Å, with a dipole correction. Its k-mesh is 2×2 shifted for structures and 3×3 for energies, which are extrapolated from a Gaussian smearing of 0.2 eV. Each energy had a search for lower electronic states. rev-vdW-DF2's also tested for a magnet, and the other methods have spin only where it found one. Wavenumbers are with the slab held still, so by the reduced mass the stretch of a bond to one of its atoms is too low, by up to about half where that atom is much the lighter. Reactants and products are each at their lowest found, and apart, from runs that aren't among those timed here. Atoms count as bonded within 1.22 times the sum of their covalent radii plus 0.1 Å, and hollows of different stacking aren't told apart.", "search": "The learned potential PET-MAD began 18 scans and 40 guesses with the bonds half made, and refined the lowest, which it also tried at 24 other places. Another learned potential climbed from 32 copies of the lowest tops. DFT tried 4 of the lowest paths, and a lower one may exist. Moves between sites and conformers are taken to be faster than the step. One calculator jumped between all these structures, which is the likely cause of any warning on its trajectory's energy.", "known_errors": ["Against 15 barriers of small molecules on Ru, Rh, Ir and NiAl, derived from measurements (three are those of functionals that match molecular beams, one of them RPBE), the mean absolute error was 0.41 eV (46% of the mean size) in rev-vdW-DF2, 0.50 (55%) in r²SCAN+rVV10, 0.35 (39%) in optB88-vdW and 0.16 (18%) in RPBE. On average rev-vdW-DF2 put the 7 from the gas 0.56 eV (77%) too low, the 5 splittings on the surface 0.29 eV (31%) too low and the 3 recombinations 0.28 eV (22%) too high. In rev-vdW-DF2, 29 differences between them of over 0.2 eV (0.87 on average) were 58% off, and 86% had the right sign. So rev-vdW-DF2 missed our pass mark (0.2 eV and 25%, with differences under 50% off and 85% right in sign). RPBE met it. Trends between faces are barely tested. No measured case had a halogen, a precursor or a large ligand, or was on Mo or a silicide.", "A random 162 steps were searched again on PET-MAD alone, about three times as hard and from another seed. In rev-vdW-DF2 its top was over 0.1 eV lower (about 14% of a typical barrier) in 24, and that much higher in 11. Only 10 of the lower ones were converged saddles that lead to the products, and those were at most 0.5 eV lower.", "As a test of the program alone, VASP made r²SCAN+rVV10 single points on the same structures for 1099 steps of smaller fragments without spin. Its barriers differed from our DFT code's by a mean 0.004 eV (0.6% of their mean size), and by at most 0.03."], "outcome": "The top is a saddle that was converged on DFT's forces, with a negative curvature along its mode. DFT relaxations from its two sides gave the structures before and after it. Those could stop at 0.05 eV/Å, so either may be a shelf and no true minimum.", "top_above_the_reactants_eV": {"rev-vdW-DF2": 1.78, "r²SCAN+rVV10": 1.91, "optB88-vdW": 1.79, "RPBE": 2.01, "range": "0.23 eV, 12% of their mean size (0.13 eV without RPBE)"}, "reaction_energy_eV": {"rev-vdW-DF2": -0.02, "r²SCAN+rVV10": -0.15, "optB88-vdW": 0.02, "RPBE": 0.13, "range": "0.28 eV, of values near zero (0.17 eV without RPBE)", "signs": "differ, but only by RPBE's"}, "rates": {"about": "By transition-state theory, at kT/h over the highest in free energy of the top and the two sides, with no tunnelling, diffusion or count of equivalent paths. Where two fragments meet, a constant is per site, and is to be multiplied by both coverages. The adsorbate's atoms vibrate harmonically on a rigid slab, with imaginary modes and those under 50 cm⁻¹ raised to that, which understates the entropy of what is loosely bound.", "°C": [200, 300, 400], "forward": {"rev-vdW-DF2_zero_point_change_to_the_top_eV": -0.1, "rev-vdW-DF2_prefactor_over_the_top_at_300_°C_per_s": "6.3e+12", "log10_rate_constant_per_s": {"rev-vdW-DF2": [-5.2, -2.0, 0.2], "r²SCAN+rVV10": [-6.6, -3.1, -0.7], "optB88-vdW": [-5.4, -2.1, 0.2], "RPBE": [-7.7, -4.0, -1.5], "range": [2.5, 2.0, 1.7], "range_without_RPBE": [1.4, 1.1, 0.9]}}, "backward": {"rev-vdW-DF2_zero_point_change_to_the_top_eV": -0.01, "rev-vdW-DF2_prefactor_over_the_top_at_300_°C_per_s": "3.2e+12", "log10_rate_constant_per_s": {"rev-vdW-DF2": [-6.6, -3.2, -0.9], "r²SCAN+rVV10": [-9.4, -5.5, -2.8], "optB88-vdW": [-6.3, -3.0, -0.7], "RPBE": [-7.5, -4.0, -1.5], "range": [3.1, 2.5, 2.1], "range_without_RPBE": [3.1, 2.5, 2.1]}}}, "in_rev-vdW-DF2": {"apart": {"CH3CH*": "C to 2 Si", "CH3*": "C to 1 Si", "CH*": "C to 1 Mo and 3 Si"}, "along_the_path": {"before": {"eV_against_the_top_on_the_structures_mesh": -1.32, "parting_C1–C3_Å": 1.54, "bonded": "C to 1 Mo and 2 Si; H to 1 Mo"}, "top": {"eV_against_the_top_on_the_structures_mesh": 0.0, "parting_C1–C3_Å": 2.06, "bonded": "C to 1 Mo and 2 Si; C to 1 Si"}, "after": {"eV_against_the_top_on_the_structures_mesh": -0.77, "parting_C1–C3_Å": 2.83, "bonded": "C to 1 Mo and 1 Si; C to 1 Si"}}, "at_the_top": {"bonds_to_the_slab_Å": {"C1–Si(s)": [1.89, 2.09], "C1–Mo(s)": [2.18], "C3–Si(s)": [2.15]}, "own_bonds_Å": {"C1–H2": 1.09, "C3–H4": 1.09, "C3–H5": 1.11, "C3–H6": 1.09}, "bader_charge_e": -1.36, "bader_charges_e": {"C1": -1.22, "H2": 0.08, "C3": -0.38, "H4": 0.05, "H5": 0.06, "H6": 0.05}, "work_function_eV": {"clean": 5.07, "with_it": 4.58}, "d_band_centre_of_the_bonded_atoms_when_clean_eV": -0.1, "largest_move_of_a_slab_atom_Å": 0.31, "wavenumbers_cm-1": "500i 126 201 246 326 466 544 779 792 835 983 1202 1360 1391 2837 3009 3082 3097", "structure_Å": "C1 0.00 0.00 0.61; H2 -0.56 -0.31 1.49; C3 1.79 -0.51 1.50; H4 2.30 0.46 1.48; H5 2.55 -1.32 1.46; H6 1.22 -0.67 2.42; Mo(s) -1.03 -0.60 -1.22; Si(s) 1.33 -1.18 -0.49; Si(s) 0.17 1.82 0.11"}}, "run_times": ["a search for a fragment's poses with the learned potential PET-MAD (66 atoms): 132 s on 16 vCPUs (Intel Xeon).", "a search for a step's saddles with the learned potential PET-MAD (66 atoms): 1,147 s on 16 vCPUs (Intel Xeon).", "rev-vdW-DF2 search for a saddle and its ends in our DFT code, with the learned potential PET-MAD choosing the steps, 2 runs (66 atoms): 165 to 432 s each on 16 vCPUs (AMD EPYC).", "rev-vdW-DF2 relaxation of a slab in our DFT code (60 atoms): 35 s on 16 vCPUs (Intel Xeon).", "rev-vdW-DF2 single point on a slab in our DFT code, with a search for lower electronic states, 3 runs (60 to 66 atoms): 17 to 202 s each on 16 vCPUs (AMD EPYC).", "r²SCAN+rVV10 single point on a slab in our DFT code, with a search for lower electronic states, 2 runs (60 to 66 atoms): 61 to 67 s each on 16 vCPUs (AMD EPYC).", "optB88-vdW single point on a slab in our DFT code, with a search for lower electronic states, 2 runs (60 to 66 atoms): 27 to 101 s each on 16 vCPUs (AMD EPYC, Intel Xeon).", "RPBE single point on a slab in our DFT code, with a search for lower electronic states, 2 runs (60 to 66 atoms): 34 to 106 s each on 16 vCPUs (Intel Xeon).", "searches for saddles and their ends with a learned potential, and not DFT (66 atoms): 18 s on one shared H100.", "rev-vdW-DF2 force constants of an adsorbate by finite differences in our DFT code (66 atoms): 247 s on 16 vCPUs (AMD EPYC)."]}